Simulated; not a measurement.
{"fragment": "CH3CH2I", "formula": "C2H5I", "covered_by": "Cl*, 10 in the cell, or 8.9 a nm²", "face": "Mo(110)", "about": "Part of a network of reactions for the thermal atomic layer deposition of Mo on itself. The slab was cut from the crystal at rev-vdW-DF2's lattice (a = 3.149 Å), and is 6.7 Å thick, with its lowest 50% of atoms held. In rev-vdW-DF2's tests of this slab with Cl, CO and an adatom, a finer k-mesh than the energies' moved an energy of adsorption by up to 0.03 eV (1.5%), a wider cell (where the site was the same) by 0.02 eV (0.8%), and more held layers by 0.02 eV (0.9%), where the percentages are of those energies' mean size. ", "method": "Plane-wave PAW DFT in our DFT code. rev-vdW-DF2 made the structures and vibrations, from starts that learned potentials proposed, and r²SCAN+rVV10, optB88-vdW and RPBE are single points on those structures. optB88-vdW is close kin to rev-vdW-DF2, so their agreement shows little. RPBE has no dispersion, so it binds large fragments too weakly, to the slab and to each other. A star marks what is adsorbed. Energies are electronic, with no zero-point energy unless they say so. PET-MAD ran with D3 dispersion. The slab is Mo64, with its lowest 32 atoms held, in a cell of 1.12 nm² by 27.5 Å, with a dipole correction. Its k-mesh is 2×2 shifted for structures and 3×3 for energies, which are extrapolated from a Gaussian smearing of 0.2 eV. Each energy had a search for lower electronic states. rev-vdW-DF2's also tested for a magnet, and the other methods have spin only where it found one. In a bond or a structure the slab's atoms are marked (s) and the layer's (l), and z is from the slab's highest atom under the layer alone. Atoms count as bonded within 1.22 times the sum of their covalent radii plus 0.1 Å, and hollows of different stacking aren't told apart. Wavenumbers are with the slab held still, so by the reduced mass the stretch of a bond to one of its atoms is too low, by up to about half where that atom is much the lighter. The layer is held still too, so the stretch of a heavy atom's bond to one of its light atoms can be several times too low. The layer's copies are spectators, and whatever the equation names is added to them. Every structure has that same count, which stay whole on the slab but are arranged anew, and its energy is taken against the layer alone, as its own search arranged it, which needn't be the lowest way. What is added can squeeze the spectators into the rest of a small cell, which can cost more than on a wide face at this coverage. Only a metal atom that is added, bare or in a complex, may bond to spectators, and not if one of its ligands is their like. Any other bond to one counts as another species, and so as another step. Whether such a layer would form, or last at a process's temperature, isn't tested here.", "the_layer_alone_in_rev-vdW-DF2": {"copies_by_their_bonds": {"Cl to 3 Mo": 10}}, "known_errors": ["Against 9 binding energies of H, O and small molecules on Ru, Rh and Ir, derived from measurements, the mean absolute error was 0.33 eV (29% of the mean size) in rev-vdW-DF2, 0.49 (43%) in r²SCAN+rVV10, 0.33 (29%) in optB88-vdW and 0.29 (25%) in RPBE. In rev-vdW-DF2, all of them were too strong. RPBE's error is mostly that of NH₃ and two alkanes, which it binds too weakly or not at all. In rev-vdW-DF2, 7 differences between them of over 0.2 eV (0.61 on average) were 25% off, and 100% had the right sign. So rev-vdW-DF2 missed our pass mark (0.2 eV and 25%, with differences under 50% off and 85% right in sign). Trends between faces are barely tested. No measured case had a halogen, a precursor or a large ligand, or was on Mo or a compound.", "That check is of clean faces. Among spectators only two values were checked, water's binding among O on Ru and CO's barrier to burning among O on Rh (with 0.44 of a layer, against the measured 0.5), and the mean absolute error was 0.18 eV (20% of the mean size) in rev-vdW-DF2, 0.33 (37%) in r²SCAN+rVV10, 0.18 (21%) in optB88-vdW and 0.27 (30%) in RPBE. These are too few for a pass.", "A lower arrangement may exist. A fragment that is no step's reactant has seldom had such a start.", "Of 161 random states and tops on covered faces, a search twice as long from another seed found one lower by over 0.1 eV for 29 (18%), by 1.12 eV at most, and only a higher one for 25. It found one for 1 of the 2 that had none.", "In 14 random cases with no spin in the narrower cells, VASP's r²SCAN+rVV10 gave the saddles' heights over their two ends within 0.008 eV of this program's on average (1.0% of their mean size), and 0.04 eV at worst."], "search": "The learned potential PET-MAD relaxed 72 starts, and then 48 changes to the lowest. One more had DFT's state on the clean face, held while the spectators settled. Another learned potential relaxed the lowest again. DFT relaxed 5 of the proposed structures.", "reaction": "CH3CH2I(g) → CH3CH2I*", "its_energy_eV": {"covered": {"rev-vdW-DF2": -0.32, "r²SCAN+rVV10": -0.37, "optB88-vdW": -0.43, "RPBE": 0.22, "range": "0.65 eV, 194% of their mean size (0.11 eV without RPBE)", "signs": "differ, but only by RPBE's"}, "clean": {"rev-vdW-DF2": -1.41, "r²SCAN+rVV10": -1.55, "optB88-vdW": -1.41, "RPBE": -0.56}}, "rise_from_the_clean_face_eV": {"rev-vdW-DF2": 1.08, "r²SCAN+rVV10": 1.18, "optB88-vdW": 0.98, "RPBE": 0.78, "range": "0.40 eV, 40% of their mean size (0.20 eV without RPBE)", "signs": "agree"}, "in_rev-vdW-DF2": {"bonded": "it lies clear of the slab", "bonded_on_the_clean_face": "I to 2 Mo", "bonds_to_the_slab_Å": "none, and the nearest contact is 3.94 Å", "own_bonds_Å": {"C1–H2": 1.1, "C1–H3": 1.1, "C1–H4": 1.1, "C1–C5": 1.51, "C5–H6": 1.09, "C5–H7": 1.1, "C5–I8": 2.18}, "bader_charge_e": 0.02, "bader_charges_e": {"C1": 0.04, "H2": 0.01, "H3": 0.01, "H4": 0.01, "C5": -0.11, "H6": 0.04, "H7": 0.04, "I8": -0.02}, "work_function_eV": {"the_layer_alone": 4.63, "with_it": 4.58}, "wavenumbers_cm-1": "13 19 31 35 75 109 254 259 485 727 943 959 1039 1187 1217 1361 1425 1428 1441 2932 2993 3007 3022 3065", "to_the_nearest_spectators_Å": ["H2–Cl(l) 3.19", "H3–Cl(l) 3.24", "I8–Cl(l) 3.80"], "structure_Å": "C1 0.00 0.00 4.48; H2 -0.25 0.25 3.44; H3 0.45 -1.01 4.49; H4 -0.93 -0.04 5.06; C5 0.98 0.98 5.07; H6 1.22 0.78 6.12; H7 1.91 1.07 4.49; I8 0.19 3.02 5.10; Cl(l) -2.74 -0.78 1.73; Cl(l) -0.18 -2.60 1.74; Cl(l) 1.48 1.92 1.70"}, "notes": ["CH3CH2I* is bound differently on the clean face (I to 2 Mo), so the two faces' values are of unlike states."], "run_times": ["a search for a fragment's layers with the learned potential PET-MAD (80 atoms): 1,005 s on 16 vCPUs (AMD EPYC).", "anneals by molecular dynamics, and relaxations with a learned potential, and not DFT (74 atoms): 76 s on one shared H100.", "relaxations with a learned potential, and not DFT, 2 runs (74 to 82 atoms): 2 to 4 s each on one shared H100.", "rev-vdW-DF2 relaxation of a slab in our DFT code, 10 runs (74 to 82 atoms): 46 to 516 s each on 16 vCPUs (AMD EPYC, Intel Xeon).", "rev-vdW-DF2 single point on a slab in our DFT code, with a search for lower electronic states, 4 runs (74 to 82 atoms): 33 to 1,183 s each on 16 vCPUs (AMD EPYC, Intel Xeon).", "a search for a fragment's poses with the learned potential PET-MAD (72 atoms): 280 s on 16 vCPUs (AMD EPYC).", "a search for a fragment's poses among spectators with the learned potential PET-MAD (82 atoms): 250 s on 16 vCPUs (Intel Xeon).", "a search for spectators' places around a held fragment with the learned potential PET-MAD (82 atoms): 104 s on 16 vCPUs (AMD EPYC).", "r²SCAN+rVV10 single point on a slab in our DFT code, with a search for lower electronic states, 2 runs (74 to 82 atoms): 185 to 294 s each on 16 vCPUs (AMD EPYC).", "optB88-vdW single point on a slab in our DFT code, with a search for lower electronic states, 2 runs (74 to 82 atoms): 51 to 153 s each on 16 vCPUs (AMD EPYC, Intel Xeon).", "RPBE single point on a slab in our DFT code, with a search for lower electronic states, 2 runs (74 to 82 atoms): 33 to 103 s each on 16 vCPUs (AMD EPYC, Intel Xeon).", "rev-vdW-DF2 force constants of an adsorbate by finite differences in our DFT code, 2 runs (82 atoms): 468 to 477 s each on 16 vCPUs (AMD EPYC)."]}